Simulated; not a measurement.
{"formula": "Pd2HfAl", "space_group": "Fm-3m", "property": "relaxed structure and formation energy", "method": {"name": "r²SCAN", "program": "dft", "known_error": "On alloys and other crystals with few anions or none in our tests, it missed measured formation enthalpies by 0.05 eV per atom and volumes by 1.5% on average."}, "notes": ["A learned potential took the relaxation's first steps, and DFT finished it. No distortion of lower symmetry was looked for, except any that an order of spins or orbitals brings, so the crystal may be unstable against one.", "The values with spin–orbit coupling rest on a further run, with no atom moved. All the others leave it out.", "The hull is built from a list of measured and predicted phases of these elements, in the same method. Most of those were relaxed by a learned potential and then loosely by DFT, which in a few left the potential's cell as it was.", "In our tests the cohesive energies of 22 transition metals missed by 0.4 eV per atom on average, and a compound carries its elements' errors in proportion.", "The states at the Fermi level are averaged over about 0.1 eV.", "The formation energy is relative to fcc Pd (ferromagnetic in r²SCAN, unlike the real metal; the moments lower it by about 10 meV per atom), hcp Hf and fcc Al.", "Our list of phases has no other structure of this formula, so none was compared."], "structure": {"cell": {"a": 6.386}, "sites": [["Pd", "8c", 0.25, 0.25, 0.25], ["Hf", "4a", 0, 0, 0], ["Al", "4b", 0.5, 0.5, 0.5]], "relaxed_in": "r²SCAN", "before_relaxation": {"source": "a calculated one from the Materials Project", "space_group": "Fm-3m", "cell": {"a": 6.379}, "sites": [["Pd", "8c", 0.25, 0.25, 0.25], ["Hf", "4a", 0, 0, 0], ["Al", "4b", 0.5, 0.5, 0.5]]}}, "values": {"formation_energy_eV_per_atom": -0.834, "energy_above_hull_meV_per_atom": 0, "cohesive_energy_eV_per_atom": 5.37, "band_gap_eV": 0.0, "states_at_fermi_level_per_eV_per_atom": 0.55, "unenhanced_sommerfeld_coefficient_mJ_per_K2_per_mol_of_atoms": 1.29, "density_g_per_cm3": 10.67, "volume_Å3_per_atom": 16.28, "magnetic_order": "none", "formation_energy_with_spin_orbit_eV_per_atom": -0.834, "band_gap_with_spin_orbit_eV": 0.0, "states_at_fermi_level_with_spin_orbit_per_eV_per_atom": 0.54, "dimensions_of_bonding": 3, "is_polar": false, "nearest_neighbours_Å": {"Pd–Al": 2.77, "Pd–Hf": 2.77}, "neighbours": {"Pd": "4 Hf at 2.77 Å, 4 Al at 2.77 Å and 6 Pd at 3.19 Å", "Hf": "8 Pd at 2.77 Å and 6 Al at 3.19 Å", "Al": "8 Pd at 2.77 Å and 6 Hf at 3.19 Å"}, "lowest_mixture_of_other_formulas": [{"formula": "HfPdAl", "space_group": "P-62c", "share_of_atoms": 0.5, "formation_energy_eV_per_atom": -0.77, "structure_is_by_analogy": true}, {"formula": "HfPd3", "space_group": "P6_3/mmc", "share_of_atoms": 0.333, "formation_energy_eV_per_atom": -0.881, "structure_is_from": "the Materials Project"}, {"formula": "PdAl", "space_group": "P2_13", "share_of_atoms": 0.167, "formation_energy_eV_per_atom": -0.926, "structure_is_from": "the Materials Project"}], "energy_above_that_mixture_meV_per_atom": -2}, "measured": ["The measured Debye temperature is 177 K, from the heat capacity, on a polycrystal (Wiendlocha et al., arXiv:1412.7362, 2014).", "Measured: band gap 0 eV (L2_1, a metal, no gap)."], "notes_on_the_results": {"notes": ["The relaxed crystal is itself among the listed phases, one from the Materials Project, and the Materials Project or the COD lists a sample in its space group.", "No lower state came from starting with parallel or opposed spins."]}, "run_times": {"relaxation_and_ground_state": ["r²SCAN single point, 7 runs: from 3 s (4 atoms, 8×8×8 k-mesh, light settings) to 46 s (8 atoms, 256 k-points, spin-polarised, light settings) on 4 vCPUs, summing to 1.9 min.", "r²SCAN relaxation, 2 runs (4 atoms, 4 steps): 15 s (8×8×8 k-mesh) and 41 s (15×15×15 k-mesh) on 4 vCPUs (Intel Xeon).", "r²SCAN single point with band energies (4 atoms, 9×9×9 k-mesh, bands at 132 k-points): 8 s on 4 vCPUs (Intel Xeon).", "r²SCAN single point with density of states (4 atoms, 13×13×13 k-mesh): 6 s on 4 vCPUs (Intel Xeon 6975P-C).", "r²SCAN+SOC single point with density of states (4 atoms, 13×13×13 k-mesh): 34 s on 4 vCPUs (AMD EPYC 9R45).", "Together these used 14 vCPU-minutes."]}}